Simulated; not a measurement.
{"formula": "AgCuMgF6", "space_group": "P-31c", "property": "band gap", "method": {"name": "HSE06, without phonons or spin–orbit coupling", "program": "dft", "known_error": "In our tests on 44 magnetic insulators of 3d metals, HSE06 missed the measured gap, mostly an edge of absorption, by 0.7 eV on average, and was usually too wide."}, "notes": ["HSE06's band edges were sought on its k-mesh, at points where the ground state's bands lie at or near their edges, and where its own levels pointed to a narrower gap. So a place that symmetry doesn't fix is usually taken from those bands, and is only rough.", "HSE06 can hold up moments and open a false gap in a compound of more than divalent copper that is really a metal.", "Coordinates of k are in the reciprocal axes of the conventional cell.", "The remaining notes are on the crystal's structure and ground state.", "r²SCAN can choose the wrong magnetic order, or give one to a crystal that really has none."], "caution": "The crystal's structure or ground state is in some doubt; see the notes after the results.", "structure": {"cell": {"a": 5.161, "c": 9.899}, "sites": [["Ag", "2b", 0, 0, 0], ["Cu", "2c", "1/3", "2/3", 0.25], ["Mg", "2d", "2/3", "1/3", 0.25], ["F", "12i", 0.0098, 0.3678, 0.1436]], "relaxed_in": "r²SCAN", "starting_structure": "a calculated one from the Alexandria database"}, "values": {"band_gap_eV": 1.2, "gap_type": "direct", "valence_top_at": "near k = (0.33, 0.33, 0.27)", "conduction_bottom_at": "near k = (0.33, 0.33, 0.27)", "least_direct_gap_eV": 1.2}, "ground_state": {"method": "r²SCAN", "program": "dft", "energy_above_hull_meV_per_atom": 26, "band_gap_eV": 0.42, "magnetic_order": "antiferromagnetic", "kind_of_order_is_decided_in_this_method": false}, "notes_on_the_results": {"notes": ["The conduction bands are as low at a point near k = (0.67, −0.33, 0.03), to within 0.01 eV.", "The remaining notes are on the crystal's structure and ground state.", "The magnetic order is undecided, since the lowest states are too close to rank with confidence.", "The gap depends on the order: in r²SCAN and on the same k-points, another state, with a net moment of 2.0 μB per formula unit, has a gap that is 0.14 eV narrower."]}, "run_times": {"this_property": ["HSE06 single point with band energies (18 atoms, 48 k-points, bands at 6 k-points, spin-polarised): 1.7 min on 16 vCPUs (AMD EPYC)."]}}